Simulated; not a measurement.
{"formula": "Ba2PbAs2O6", "space_group": "R-3m", "property": "band gap", "method": {"name": "HSE06, without phonons or spin–orbit coupling, but for the values that name the coupling", "program": "dft", "known_error": "In our tests on 56 compounds of Tl, Pb or Bi, HSE06 without spin–orbit coupling missed the measured gap by 0.5 eV on average, and was usually too wide."}, "notes": ["HSE06's band edges were sought on its k-mesh, at points where the ground state's bands lie at or near their edges, and where its own levels pointed to a narrower gap. So a place that symmetry doesn't fix is usually taken from those bands, and is only rough.", "The change that spin–orbit coupling makes to the gap is from HSE06 made self-consistent with it.", "In our tests on 16 gaps under 4 eV, HSE06 with the coupling was 0.2 eV narrower than measured on average, and it can be 1 eV narrower in an ionic crystal.", "Coordinates of k are in the reciprocal axes of the conventional cell."], "values": {"band_gap_eV": 3.72, "gap_type": "indirect", "valence_top_at": "near k = (0.05, 0.24, 1.5)", "conduction_bottom_at": "near k = (0.25, 0, 0.01)", "least_direct_gap_eV": 4.0, "least_direct_gap_at": "zone-boundary point k = (0.5, 0, 0.5)", "band_gap_with_spin_orbit_eV": 3.48, "least_direct_gap_with_spin_orbit_eV": 3.83}, "structure": {"cell": {"a": 5.777, "c": 19.78}, "sites": [["Ba", "6c", 0, 0, 0.2035], ["Pb", "3a", 0, 0, 0], ["As", "6c", 0, 0, 0.3896], ["O", "18h", 0.1581, 0.8419, 0.5717]], "relaxed_in": "r²SCAN", "starting_structure": "a calculated one from the Alexandria database"}, "ground_state": {"method": "r²SCAN", "program": "dft", "energy_above_hull_meV_per_atom": 80, "band_gap_eV": 2.99, "band_gap_with_spin_orbit_eV": 2.75, "magnetic_order": "none"}, "run_times": {"this_property": ["HSE06 single point with band energies, 2 runs (11 atoms): 7 s (25 k-points, bands at 5 k-points) and 10 s (4×4×4 k-mesh, bands at 2 k-points) on 16 vCPUs (AMD EPYC).", "HSE06+SOC single point with band energies (11 atoms, 25 k-points, bands at 5 k-points): 44 s on 16 vCPUs (AMD EPYC).", "Together these used 16 vCPU-minutes."]}}